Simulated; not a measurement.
{"formula": "Li3Ni2RuO6", "space_group": "C2/m", "property": "Bader charges", "method": {"name": "r²SCAN+U (U = 2.4 eV on Ni), with Bader's analysis of the density", "program": "our DFT code", "known_error": "In our tests on over 100 crystals, our DFT code's and VASP's mean charges of an element differed by 0.01 e in the median, and by about 0.3 e at most, in perchlorates, where our DFT code's match a calculation with all the electrons."}, "notes": ["A Bader charge is not an oxidation state: in a salt it's usually smaller, and in an alloy it also counts how the atoms share the space.", "Our own script averages the atoms' charges, and gives any maximum of the density on a bond between two like atoms of a non-metal or metalloid to those atoms.", "The remaining notes are on the crystal's structure and ground state.", "r²SCAN+U can choose the wrong magnetic order, or give one to a crystal that really has none."], "caution": "The crystal's structure or ground state is in some doubt; see the notes after the results.", "structure": {"cell": {"a": 5.123, "b": 8.864, "c": 5.071, "beta": 109.84}, "sites": [["Li", "2a", 0, 0, 0], ["Li", "4g", 0, 0.3313, 0], ["Ni", "4h", 0, 0.1667, 0.5], ["Ru", "2d", 0, 0.5, 0.5], ["O", "4i", 0.2591, 0, 0.7288], ["O", "8j", 0.2366, 0.341, 0.733]], "relaxed_in": "r²SCAN+U (U = 2.4 eV on Ni)", "starting_structure": "a calculated one from the Alexandria database"}, "values": {"mean_charges_e": {"Li": 0.91, "Ni": 1.29, "Ru": 2.07, "O": -1.23}, "mean_basin_volumes_Å3": {"Li": 3.0, "Ni": 8.4, "Ru": 9.6, "O": 12.2}}, "ground_state": {"method": "r²SCAN+U", "program": "our DFT code", "energy_above_hull_meV_per_atom": 0, "magnetic_order": "antiferromagnetic"}, "notes_on_the_results": {"notes": ["The remaining notes are on the crystal's structure and ground state.", "The crystal has moments on Ru, which has no U, and in our tests on such compounds the gap in r²SCAN+U was typically a third of HSE06's.", "The ground state leaves out spin–orbit coupling, which is strong on Ru, and can change or remove the moments, and with them the order and any gap."]}, "run_times": {"this_property": ["Our DFT code, r²SCAN+U single point with Bader charges (24 atoms, 225 k-points, spin-polarised): 67 s on 16 vCPUs (Intel Xeon)."]}}